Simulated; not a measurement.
{"formula": "YAsO4", "space_group": "I4_1/amd", "property": "relaxed structure and ground state", "method": {"name": "PBE", "program": "VASP 6.6.1", "in_general": "The crystal is relaxed with density functional theory in VASP, a plane-wave PAW code, using PBE, a GGA functional, with spin. DFT starts from a learned potential's guess (PET-MAD or PET-OMat) where that lies near the starting structure, and from the starting structure too where the guess goes far. A few collinear magnetic orders are tried wherever a moment survives, and the relaxation keeps the starting symmetry unless such an order lowers it. All this is at 0 K, for perfectly ordered crystals, without zero-point energy, spin–orbit coupling, a Hubbard U or long-range dispersion forces. VASP gives the energies, forces and stresses, and our own optimiser moves the atoms and the cell, with the stress corrected for the finite cutoff."}, "values": {"volume_Å3_per_atom": 13.46, "density_g_per_cm3": 4.68, "formation_energy_eV_per_atom": -2.383, "band_gap_eV": 3.91, "least_direct_gap_eV": 3.91, "magnetic_order": "none"}, "structure": {"origin_choice": 2, "cell": {"a": 7.14, "c": 6.337}, "sites": [["Y", "4a", 0, 0.75, 0.125], ["As", "4b", 0, 0.25, 0.375], ["O", "16h", 0, 0.0693, 0.199]], "relaxed_in": "PBE", "starting_structure": "a calculated one from the Materials Project", "before_relaxation": {"space_group": "I4_1/amd", "origin_choice": 2, "cell": {"a": 7.068, "c": 6.311}, "sites": [["Y", "4a", 0, 0.75, 0.125], ["As", "4b", 0, 0.25, 0.375], ["O", "16h", 0, 0.0682, 0.2]]}}, "notes_on_the_results": {"notes": ["Relaxed YAsO₄: space group I4_1/amd, 12 atoms in the primitive cell, 13.46 Å³ per atom, 4.68 g/cm³", "Neighbours: Y has 8 O (4 at 2.33 and 4 at 2.43 Å). As has 4 O at 1.71 Å [AsO₄ tetrahedron, angles 98 to 115°]. O has 1 As at 1.71 Å and 2 Y at 2.33 and 2.43 Å. The shortest Y–Y distance is 3.91 Å.", "Formation energy: −2.383 eV per atom, from hcp Y (space group P6_3/mmc), grey As (space group R-3m) and O₂ molecules.", "Magnetism: no moments survive from a start with parallel spins.", "Band gap (PBE): 3.91 eV, direct, at Γ. The valence bands are as high at a point near k = (0, 0, 0.21), to within 0.01 eV. Here k is in the reciprocal axes of the conventional cell."]}, "run_times": {"this_calculation": ["VASP, PBE single point, 2 runs (12 atoms): 36 s (3×3×3 k-mesh, spin-polarised, light settings) and 39 s (5×5×5 k-mesh) on 16 vCPUs (AMD EPYC).", "The learned potential PET-OMat, finite-difference Hessian to precondition DFT's relaxation (12 atoms): 10 s on 4 vCPUs (AMD EPYC).", "VASP, PBE relaxation (12 atoms, 3×3×3 k-mesh, 3 steps): 36 s on 16 vCPUs (Intel Xeon).", "VASP, PBE single point with band energies (12 atoms, 4×4×4 k-mesh, bands at 69 k-points): 79 s on 16 vCPUs (AMD EPYC).", "Together these used 51 vCPU-minutes."]}}